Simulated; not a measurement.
{"formula": "YZrFe8B2", "space_group": "P6/mmm", "property": "electric field gradients and quadrupole couplings", "method": {"name": "r²SCAN", "program": "dft", "known_error": "In our tests on 74 crystals, none a known magnet or with a U, 83 quadrupole couplings lay typically 10% from the measured ones, but small ones can be far off, and in four salts with nearly degenerate d orbitals Fe's Mössbauer splittings were mostly 1.6 to 3 times too large."}, "notes": ["The gradients are for atoms at rest. Vzz is the tensor's principal value of largest size. A coupling is the size of eQVzz/h, for the isotope's tabulated quadrupole moment Q (Stone, IAEA, INDC(NDS)-0833, 2021). A site's number counts its element's sites in the structure's order.", "The gradients are those of the magnetic state, whose order, uneven filling of the orbitals or slight distortion can give a site a gradient or an asymmetry that the structure's symmetry forbids. Where it makes a site's atoms differ, the largest is given. An NQR line leaves out the hyperfine field of that order, which would split it.", "The remaining notes are on the crystal's structure and ground state.", "r²SCAN puts the magnetic metals Cr, Fe and Co too low in energy beside many of their compounds, so one that has been made can seem unstable, most of all where that element is among its competing phases.", "r²SCAN can give a metal moments that are too large, or that the real one lacks, and can choose the wrong order."], "caution": "Some of these results are doubtful; see the notes after them.", "values": {"sites": {"Y": {"Vzz_1e21_V_per_m2": 5.02, "asymmetry": 0.0}, "Zr": {"Vzz_1e21_V_per_m2": 1.46, "asymmetry": 0.0, "isotope": "91Zr", "quadrupole_coupling_size_MHz": 6.2, "highest_NQR_line_MHz": 1.86}, "Fe1": {"Vzz_1e21_V_per_m2": -7.77, "asymmetry": 0.0}, "Fe2": {"Vzz_1e21_V_per_m2": -7.06, "asymmetry": 0.43}, "B": {"Vzz_1e21_V_per_m2": -0.8, "asymmetry": 0.0, "Vzz_axis": "along c", "isotope": "11B", "quadrupole_coupling_size_MHz": 0.787, "highest_NQR_line_MHz": 0.393}}}, "structure": {"cell": {"a": 4.998, "c": 7.045}, "sites": [["Y", "1a", 0, 0, 0], ["Zr", "1b", 0, 0, 0.5], ["Fe", "2c", "1/3", "2/3", 0], ["Fe", "6i", 0.5, 0, 0.2865], ["B", "2d", "1/3", "2/3", 0.5]], "relaxed_in": "r²SCAN", "starting_structure": "a calculated one, made by putting other elements into a structure from the Materials Project or the Crystallography Open Database and relaxing it with the learned potential PET-OMat"}, "ground_state": {"method": "r²SCAN", "program": "dft", "energy_above_hull_meV_per_atom": 104, "magnetic_order": "ferrimagnetic"}, "notes_on_the_results": {"notes": ["By Löwdin's projections, B's p orbital along the axis of Vzz holds 1.04 electrons, and the two across it 0.93 each on average. These counts move charge from anions to cations, so they compare only between sites with like neighbours, and to about 0.03 electron. In our tests an imbalance of under 0.2 electron followed the gradient poorly.", "At Y, Zr, Fe1 and Fe2, a coarser mesh of k-points may change the gradient by up to a quarter, or by 0.04 × 10²¹ V/m² where it is small."]}, "run_times": {"this_property": ["r²SCAN single point with electric field gradients, 2 runs (12 atoms, spin-polarised): 13 s (700 k-points) and 40 s (1,521 k-points) on 16 vCPUs (Intel Xeon).", "r²SCAN single point (12 atoms, 800 k-points, spin-polarised): 16 s on 16 vCPUs (AMD EPYC).", "Together these used 18 vCPU-minutes."]}}